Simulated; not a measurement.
{"formula": "Pd5Ge", "space_group": "C2/m", "property": "surface energy and work function", "of": {"face": "(1 1 0)", "termination": "Pd, with Pd at 0.31 Å and Pd at 0.40 Å beneath it as cut"}, "method": {"name": "r²SCAN on a slab", "program": "dft", "known_error": "In our r²SCAN tests, work functions were 0.2 eV too low on average and up to 0.7 (37 faces of 16 crystals), and five elements' mean surface energies within 21% of measurement; compounds' are untested."}, "notes": ["The surface stress is rough: in our test on one face of a metal, it went from 0.8 to 1.9 N/m with the mesh and the thickness.", "The cut breaks 32.4 Pd–Pd (2.73 to 2.93 Å) and 10.0 Pd–Ge (2.49 to 2.52 Å) bonds per nm², for the two new faces together.", "The slab is bare and stoichiometric. A learned potential (PET-OMat) chose its cut and starting positions, from which r²SCAN relaxed it. A reconstruction may have been missed, and no other thickness was tried."], "values": {"surface_energy_J_per_m2": 1.45, "work_function_eV": 4.95, "tensile_surface_stress_averaged_over_directions_N_per_m": 1.5, "outer_atoms_move_out_from_slab_middle_A": {"Pd": -0.2}}, "structure": {"cell": {"a": 5.536, "b": 7.731, "c": 8.464, "beta": 98.1}, "sites": [["Pd", "4g", 0, 0.1876, 0], ["Pd", "4i", 0.2553, 0, 0.506], ["Pd", "4i", 0.345, 0, 0.8528], ["Pd", "8j", 0.035, 0.2415, 0.6737], ["Ge", "4i", 0.2269, 0, 0.2073]], "relaxed_in": "r²SCAN", "starting_structure": "a calculated one from the Materials Project", "slab": {"atoms": 36, "thickness_A": 13.4, "surface_cell": {"a": 4.75, "b": 8.46, "gamma": 94.7}}}, "ground_state": {"method": "r²SCAN", "program": "dft", "energy_above_hull_meV_per_atom": 0, "magnetic_order": "none"}, "notes_on_the_results": {"notes": ["Another cut of this face gives 1.42 J/m²."]}, "run_times": {"this_property": ["The learned potential PET-OMat, first guess at the structure, which DFT may not use (12 atoms): 15 s on 4 vCPUs (AMD EPYC).", "The learned potential PET-OMat, screening and relaxations of candidate slabs, 3 runs (at most 112 atoms): from 36 s (1 face) to 3.4 min (15 faces) on 16 vCPUs (AMD EPYC), summing to 5.2 min.", "r²SCAN relaxation in a fixed cell, 3 runs (cell with vacuum): from 51 s (36 atoms, 40 k-points, 4 steps) to 1.9 min (60 atoms, 21 k-points, 4 steps) on 16 vCPUs (Intel Xeon), summing to 4.1 min.", "r²SCAN relaxation in a fixed cell (24 atoms, 64 k-points, cell with vacuum, 4 steps): 2.7 min on 4 vCPUs (Intel Xeon 6975P-C).", "r²SCAN relaxation in a fixed cell (36 atoms, 40 k-points, cell with vacuum, 4 steps): 5 s on one H100 GPU.", "r²SCAN single point, 5 runs: from 40 s (12 atoms, 1,152 k-points) to 2.7 min (60 atoms, 40 k-points, cell with vacuum) on 16 vCPUs (Intel Xeon), summing to 7.9 min.", "r²SCAN single point, 3 runs: from 2.1 min (12 atoms, 1,260 k-points) to 4.5 min (24 atoms, 144 k-points, cell with vacuum) on 4 vCPUs, summing to 10 min.", "r²SCAN single point (36 atoms, 84 k-points, cell with vacuum): 5 s on one H100 GPU.", "Together these used 5.4 vCPU-hours and 11 s of an H100.", "These runs were for 5 cuts of its faces together."]}}